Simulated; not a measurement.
{"formula": "BaNd2Ti3O10", "space_group": "P2_1/m", "property": "relaxed structure and ground state", "method": {"name": "revPBE", "program": "our DFT code", "in_general": "The crystal is relaxed with density functional theory in our DFT code, a plane-wave PAW code, using revPBE, a GGA functional, with spin. DFT starts from a learned potential's guess (PET-MAD or PET-OMat) where that lies near the starting structure, and from the starting structure too where the guess goes far. A few collinear magnetic orders are tried wherever a moment survives, and the relaxation keeps the starting symmetry unless such an order lowers it. All this is at 0 K, for perfectly ordered crystals, without zero-point energy, spin–orbit coupling, a Hubbard U or long-range dispersion forces.", "caveats": ["Holding 4f in the core can leave false steps in formation energy against La and Lu, which keep it in the valence. We haven't measured them in revPBE. A frozen 4f shell overstates the lanthanides' contraction. In our r²SCAN tests against measured cells, insulators' volumes were typically 2% too large with Pr or Nd and 1 to 2% too small with Dy to Tm, against 0.5% too large with Y, La or Lu.", "Our PAW files hold the 4f electrons of Nd in the core, as those of a trivalent ion, so its 4f moments and levels are left out unless a method treats that shell by name."]}, "notes": ["Nd is calculated as trivalent, with its 4f electrons held in the core, so their moment and levels are left out. Its PAW file is pslibrary's, regenerated by Quantum ESPRESSO 7.5's atomic code with an added f projector that was set by agreement with VASP.", "Holding 4f in the core can leave false steps in formation energy against La and Lu, which keep it in the valence. We haven't measured them in revPBE. A frozen 4f shell overstates the lanthanides' contraction. In our r²SCAN tests against measured cells, insulators' volumes were typically 2% too large with Pr or Nd and 1 to 2% too small with Dy to Tm, against 0.5% too large with Y, La or Lu."], "structure": {"cell": {"a": 7.815, "b": 7.703, "c": 14.668, "beta": 97.53}, "sites": [["Ba", "2e", 0.1284, 0.25, 0.5063], ["Ba", "2e", 0.6356, 0.25, 0.5359], ["Nd", "2e", 0.2153, 0.25, 0.8512], ["Nd", "2e", 0.294, 0.25, 0.1696], ["Nd", "2e", 0.7051, 0.25, 0.8434], ["Nd", "2e", 0.7858, 0.25, 0.133], ["Ti", "2a", 0, 0, 0], ["Ti", "2b", 0.5, 0, 0], ["Ti", "4f", 0.0669, 0.5017, 0.2914], ["Ti", "4f", 0.4205, 0.5008, 0.7043], ["O", "2e", 0.0934, 0.25, 0.2945], ["O", "2e", 0.4211, 0.25, 0.7468], ["O", "2e", 0.5548, 0.25, 0.2874], ["O", "2e", 0.5532, 0.25, 0.9839], ["O", "2e", 0.9374, 0.25, 0.978], ["O", "2e", 0.9509, 0.25, 0.7557], ["O", "4f", 0.0556, 0.0482, 0.1306], ["O", "4f", 0.0843, 0.5475, 0.4103], ["O", "4f", 0.1872, 0.5163, 0.7482], ["O", "4f", 0.2439, 0.0422, 0.9769], ["O", "4f", 0.3193, 0.5221, 0.2744], ["O", "4f", 0.3811, 0.0328, 0.5839], ["O", "4f", 0.495, 0.5344, 0.8692]], "relaxed_in": "revPBE", "starting_structure": "a calculated one from the Materials Project", "before_relaxation": {"space_group": "P2_1/m", "cell": {"a": 7.785, "b": 7.676, "c": 14.544, "beta": 97.55}, "sites": [["Ba", "2e", 0.1287, 0.25, 0.5058], ["Ba", "2e", 0.6348, 0.25, 0.5336], ["Nd", "2e", 0.215, 0.25, 0.8518], ["Nd", "2e", 0.2931, 0.25, 0.1675], ["Nd", "2e", 0.7051, 0.25, 0.844], ["Nd", "2e", 0.7847, 0.25, 0.1351], ["Ti", "2a", 0, 0, 0], ["Ti", "2b", 0.5, 0, 0], ["Ti", "4f", 0.0672, 0.5019, 0.2904], ["Ti", "4f", 0.4213, 0.5004, 0.7055], ["O", "2e", 0.0934, 0.25, 0.2939], ["O", "2e", 0.4216, 0.25, 0.7476], ["O", "2e", 0.5551, 0.25, 0.286], ["O", "2e", 0.5552, 0.25, 0.9846], ["O", "2e", 0.9364, 0.25, 0.9782], ["O", "2e", 0.9505, 0.25, 0.7567], ["O", "4f", 0.0526, 0.048, 0.1316], ["O", "4f", 0.0849, 0.5487, 0.4103], ["O", "4f", 0.1874, 0.5154, 0.7486], ["O", "4f", 0.2447, 0.0459, 0.98], ["O", "4f", 0.3189, 0.5212, 0.2726], ["O", "4f", 0.382, 0.0331, 0.5838], ["O", "4f", 0.4913, 0.5337, 0.8681]]}}, "values": {"volume_Å3_per_atom": 13.68, "density_g_per_cm3": 5.53, "formation_energy_eV_per_atom": -3.059, "band_gap_eV": 2.35, "least_direct_gap_eV": 2.35, "magnetic_order_without_4f_moments": "none"}, "notes_on_the_results": {"notes": ["Relaxed BaNd₂Ti₃O₁₀: space group P2_1/m, 64 atoms in the primitive cell, 13.68 Å³ per atom, 5.53 g/cm³", "Neighbours: Ba1 has 7 O (4 at 2.69, 2 at 2.72 and 1 at 3.08 Å). Ba2 has 8 O (6 at 2.72 to 2.79 and 2 at 3.27 Å) [2 more O at 3.62 to 3.71 Å]. Nd1 has 12 O (6 at 2.34 to 2.54 and 6 at 3.04 to 3.16 Å) [distorted NdO₁₂ cuboctahedron]. Nd2 has 10 O (8 at 2.44 to 2.59 and 2 at 3.23 Å) [2 more O at 3.60 to 3.69 Å]. Nd3 has 10 O at 2.45 to 2.95 Å [2 more O at 3.45 Å]. Nd4 has 12 O at 2.50 to 3.15 Å. Ti1 and Ti2 have 6 O at 1.93 to 2.01 Å [TiO₆ octahedron]. Ti3 and Ti4 have 6 O (5 at 1.77 to 2.03 and 1 at 2.38 to 2.43 Å) [TiO₆ octahedron, uneven bonds, angles 76 to 106°]. O1 has 2 Ti at 1.95 Å (168° apart), 1 Nd at 2.56 Å and 1 Ba at 3.08 Å. O2, O6 and O9 have 2 Ti at 2.00 to 2.03 Å (141 to 144° apart) and 2 Nd at 2.34 to 2.54 Å. O3 has 2 Ti at 1.93 Å (167° apart) and 2 Nd at 2.49 and 3.08 Å. O4 and O5 have 2 Ti at 1.99 to 2.00 Å (148 to 151° apart) and 3 Nd (2 at 2.50 to 2.70 and 1 at 3.04 to 3.07 Å). O7 has 2 Ti at 1.94 and 2.38 Å and 3 Nd (1 at 2.44, 1 at 2.62 and 1 at 2.95 Å). O8 and O12 have 1 Ti at 1.77 Å and 3 Ba at 2.69 to 2.79 Å. O10 has 2 Ti at 2.01 Å (153° apart) and 3 Nd (1 at 2.43, 1 at 2.76 and 1 at 3.23 Å). O11 has 2 Ti at 2.02 and 2.03 Å (162° apart), 2 Nd at 2.45 and 2.59 Å and 1 Ba at 3.27 Å. O13 has 2 Ti at 1.93 and 2.43 Å and 3 Nd (1 at 2.46, 1 at 2.75 and 1 at 2.79 Å). The shortest Nd–Ti distance is 3.31 Å, Ba–Ti 3.68 Å, Ti–Ti 3.82 Å, Nd–Nd 3.84 Å and Ba–Ba 3.93 Å.", "Formation energy: −3.059 eV per atom, from bcc Ba (space group Im-3m), double hcp Nd (space group P6_3/mmc), hcp Ti (space group P6_3/mmc) and O₂ molecules.", "Magnetism: no moments survive from a start with parallel spins. Nd's 4f moment is left out, since its 4f electrons are held in the core.", "Band gap (revPBE): 2.35 eV, direct, at the zone-boundary point k = (0, 0, 0.5). The valence bands are as high at a point near k = (0.01, 0.16, 0.15), to within 0.01 eV. The conduction bands are as low at Γ, to within 0.01 eV. Here k is in the reciprocal axes of the conventional cell."]}, "run_times": {"this_calculation": ["The learned potential PET-OMat, first guess at the structure, which DFT may not use (64 atoms): 10 s on 4 vCPUs (Intel Xeon).", "Our DFT code, revPBE single point, 2 runs (64 atoms): 26 s (12 k-points, spin-polarised) and 36 s (48 k-points) on 16 vCPUs (AMD EPYC).", "Our DFT code, revPBE relaxation (64 atoms, 12 k-points, 12 steps): 1.8 min on 16 vCPUs (AMD EPYC).", "Our DFT code, revPBE single point with band energies, 3 runs (64 atoms, 12 k-points): from 44 s (bands at 15 k-points) to 75 s (bands at 60 k-points) on 16 vCPUs, summing to 3.1 min.", "Together these used 97 vCPU-minutes."]}}